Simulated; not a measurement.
{"title": "CH₃F breaking its C–F bond, on bare IrO₂(110)", "sort": "an etchant's dissociation", "process": "chemical etching, by neutral molecules or atoms in a vacuum, with no ions, light or solvent", "equation": "the surface + CH₃F(g) → CH₃ (on 1 O) + F (on 1 Ir)", "notation": "A star marks an atom that is bound to the rest of the solid, a dot a dangling bond, and (g) one molecule or atom in the gas.", "surface": "bare IrO₂(110).", "molecules": ["CH₃F, fluoromethane"], "series": [{"series": "A molecule breaks one of its bonds on a bare surface (the surface: bare IrO₂(110))", "what_changes": "the etchant", "here": "CH₃F"}, {"series": "A molecule breaks one of its bonds on a bare surface (the etchant: CH₃F)", "what_changes": "the surface and its site", "here": "bare IrO₂(110)"}], "method": {"slab": "The slab was cut from the bulk crystal, with 3 trilayers. The lowest is held at the bulk's places. For this record DFT relaxed all but the 36 held atoms of the slab's 108 (Ir₃₆O₇₂), in a periodic cell of 11.40 by 11.40 Å at 113° (1.20 nm²) that is 25 Å high.", "dft": "Plane-wave PAW DFT, with a cutoff of 570 eV (around which the plane waves fade out), a 3×3 mesh of k-points centred on Γ, Gaussian smearing of 0.2 eV and a dipole correction. Each gas is one molecule in a box, at the same cutoff. Structures were converged on r²SCAN+rVV10's own forces, to 0.03 eV/Å unless a doubt says otherwise, by our optimiser, in which a learned potential only chooses the next point. Each energy is then a single point with a search for lower electronic states, magnetic ones included. The values in rev-vdW-DF2 and RPBE are such single points on r²SCAN+rVV10's structures, and not those methods' own minima or saddles. RPBE has no dispersion term, so can put a state that dispersion binds, as it does a large adsorbed molecule, far too high.", "search": "Paths were searched with the potential PET-MAD (PET-MAD-S 1.6, learned from r²SCAN without spin), with D3(BJ) added. From 4 choices of reacting atoms it relaxed 109 poses with the bonds half made, tried to climb from 21 of them to saddles, and drove the bonds from 10 other starts, and found 14 paths, repeats included. The choices were of these sorts: with only F drawn to Ir; with F drawn to Ir and C to O; with F drawn to Ir and C to Ir. 3 of the lowest paths were then tried in DFT. The record gives one that runs downhill from the gas if there is one, and otherwise the lowest, preferring those without side reactions. Each saddle has a negative curvature in DFT, and was followed down on both sides. A lower path, or another reaction altogether, may exist. Any barrier between the gas and the path's start wasn't searched for in DFT. Beside those counts, a second search from 40 new starts, with another learned potential, offered DFT no further path. The lowest product was sought from poses of the whole gas, and then by 381 relaxations in another learned potential, with the fragments set down at random sites or as in like cases' products. DFT relaxed 4 of the forms that those searches gave. The times that are listed leave out those searches' runs on the potentials.", "zero_point_terms": "They are harmonic, from the vibrations of 14 atoms at and around the reacting bonds, with all the others held.", "warnings": "The optimiser's points go through the program's interface for dynamics, which can warn of a trajectory's energy whenever the search jumps to an unrelated structure. A real change of electronic state at a given structure shows against its single point, and is then listed as a doubt."}, "known_errors": ["This sort of step hasn't been checked against measurements. Where 17 saddles from the same search were set against experiments, mostly for small molecules on silicon and metals, r²SCAN+rVV10's energy from the gas was off by 0.38 eV on average (70% of their mean size), and too low in 16. In a related check of 14 measured bonds of H, O, Cl and I atoms to metals, r²SCAN+rVV10 overbound by a mean 12% (28% in the four with a halogen), where RPBE erred by 5%.", "In a random 44 steps with a whole barrier, a harder search from another seed moved that by a mean 0.04 eV (3%), and lowered no highest saddle by over 0.05 eV, but in two it found only a barrier 0.3 or 0.5 eV (5 or 48%) higher. Of eight with a partial or stray path, it lowered one by 1.05 eV (75% of those barriers' mean). Of 11 with no barrier, it gave a saddle in one. ", "Energies are electronic ones, extrapolated to no smearing, with no zero-point, thermal or entropy terms and no spin–orbit coupling. They hold for this slab and coverage, and the slab's size wasn't varied for this case."], "doubts": ["Some of these results are doubtful; see the notes after them."], "reacting_bonds": {"mechanism_searched": "One C–F bond parts. The halves were drawn towards open atoms of the surface, but are free to end anywhere, or to part further.", "site_and_mechanism": "with F drawn to Ir and C to O", "bonds_to_break": ["F113–C109"], "pairs_that_the_search_drew_together": ["Ir79–F113", "O107–C109"]}, "outcome": "One saddle was found on the path. ", "values": [{"quantity": "barrier", "definition": "The energy of the saddle less that of the path's start.", "eV": {"r²SCAN+rVV10": 1.48, "rev-vdW-DF2": 1.29, "RPBE": 1.27}, "agreement": "The slab's 2 methods with dispersion span 0.19 eV, or 13% of r²SCAN+rVV10's value.", "zero_point_term_to_add_eV": {"r²SCAN+rVV10": -0.1}}, {"quantity": "saddle's energy from the gas", "definition": "The energy of the saddle less that of the reactants apart. It's negative where the saddle lies below the gas's level.", "eV": {"r²SCAN+rVV10": 0.34, "rev-vdW-DF2": 0.4, "RPBE": 1.03}, "agreement": "The slab's 2 methods with dispersion agree on the sign, and span 0.06 eV, or 18% of r²SCAN+rVV10's value. RPBE, without dispersion, has the same sign as r²SCAN+rVV10.", "zero_point_term_to_add_eV": {"r²SCAN+rVV10": -0.03}}, {"quantity": "reverse barrier", "definition": "The energy of the saddle less that of the path's end.", "eV": {"r²SCAN+rVV10": 2.83, "rev-vdW-DF2": 2.57, "RPBE": 2.51}, "agreement": "The slab's 2 methods with dispersion span 0.26 eV, or 9% of r²SCAN+rVV10's value.", "zero_point_term_to_add_eV": {"r²SCAN+rVV10": -0.12}}, {"quantity": "adsorption energy", "definition": "The energy of the path's start less that of the reactants apart. It's negative where the gas binds, before it reacts. Only places near the reacting sites were searched.", "eV": {"r²SCAN+rVV10": -1.13, "rev-vdW-DF2": -0.89, "RPBE": -0.24}, "agreement": "The slab's 2 methods with dispersion agree on the sign, and span 0.24 eV, or 21% of r²SCAN+rVV10's value. RPBE, without dispersion, has the same sign as r²SCAN+rVV10.", "zero_point_term_to_add_eV": {"r²SCAN+rVV10": 0.07}}, {"quantity": "reaction energy", "definition": "The energy of the path's end less that of the reactants apart. It's negative where the step releases energy. The product is the minimum in which this path ends, and may not be the lowest.", "eV": {"r²SCAN+rVV10": -2.49, "rev-vdW-DF2": -2.17, "RPBE": -1.49}, "agreement": "The slab's 2 methods with dispersion agree on the sign, and span 0.32 eV, or 13% of r²SCAN+rVV10's value. RPBE, without dispersion, has the same sign as r²SCAN+rVV10.", "zero_point_term_to_add_eV": {"r²SCAN+rVV10": 0.09}}], "rate_constants": {"about": "log₁₀ of rates in s⁻¹ over one saddle at one site, by harmonic transition-state theory. Each takes its method's energies, and r²SCAN+rVV10's quantum vibrations of the atoms that the zero-point terms cover, with those under 50 cm⁻¹ raised to that. The spread is that of the methods with dispersion. It isn't the whole error, since tunnelling, other paths, anharmonic motion and the other atoms' entropy are left out. None is given where a barrier is too low for the theory, or from a molecule that the method binds by under 3kT. They haven't been checked against measurements, and aren't rates of growth or etching.", "tables": [{"of": "From the gas over the saddle. It's for a free site and an ideal gas at 1 Torr, and holds while adsorbed molecules mostly desorb again. None is given where they would mostly fill the site.", "rates": [{"celsius": 250, "log10_per_second": {"r²SCAN+rVV10": -1.0, "rev-vdW-DF2": -1.6, "RPBE": -7.7}, "spread_in_decades": 0.6}, {"celsius": 600, "log10_per_second": {"r²SCAN+rVV10": 0.6, "rev-vdW-DF2": 0.2, "RPBE": -3.4}, "spread_in_decades": 0.4}]}, {"of": "From the path's start over the saddle. The molecule can desorb instead, so this doesn't rank gases by how readily they react.", "rates": [{"celsius": 25, "log10_per_second": {"r²SCAN+rVV10": -10.7, "rev-vdW-DF2": -7.6, "RPBE": -7.3}, "spread_in_decades": 3.1}, {"celsius": 250, "log10_per_second": {"r²SCAN+rVV10": -0.5, "rev-vdW-DF2": 1.3, "RPBE": 1.4}, "spread_in_decades": 1.8}, {"celsius": 600, "log10_per_second": {"r²SCAN+rVV10": 5.0, "rev-vdW-DF2": 6.1, "RPBE": null}, "spread_in_decades": 1.1}]}, {"of": "Backwards from the path's end over the saddle.", "rates": [{"celsius": 25, "log10_per_second": {"r²SCAN+rVV10": -32.8, "rev-vdW-DF2": -28.4, "RPBE": -27.4}, "spread_in_decades": 4.4}, {"celsius": 250, "log10_per_second": {"r²SCAN+rVV10": -12.8, "rev-vdW-DF2": -10.3, "RPBE": -9.7}, "spread_in_decades": 2.5}, {"celsius": 600, "log10_per_second": {"r²SCAN+rVV10": -2.0, "rev-vdW-DF2": -0.5, "RPBE": -0.2}, "spread_in_decades": 1.5}]}]}, "notes": ["A separate search over sites and conformers found no product of this equation alone that lies more than 0.05 eV below this path's."], "states": {"about": "All of these are r²SCAN+rVV10's, unless a key names another method. An atom's number is its place in the cell, and a bonded neighbour is any atom within about 1.3 times the sum of the covalent radii, which at a saddle can be a mere contact. Energies count from the surface before the step, with any arriving gas far away. An imaginary wavenumber is from DFT's curvature along a direction that the optimiser's model gave, so its size is a lower limit. Stiff vibrations are the harmonic ones above 1300 cm⁻¹, of the atoms around the reacting bonds alone. Atoms' moments are Hirshfeld's. Where a molecule has no bound empty level, its LUMO is a state of its box. A d band's centre is taken from 10 eV below the Fermi level to 5 eV above. The dipole is the whole cell's, and is positive where its positive end is on top.", "in_order": [{"state": "the surface before the step", "is": "a minimum", "bonded_neighbours_Å": {"Ir79": "O67 1.92, O100 1.99, O101 1.99, O93 2.00, O91 2.00", "O107": "Ir88 1.96, Ir89 1.96"}, "bader_charges_e": {"Ir79": 1.64, "O107": -0.81}, "work_function_eV": 6.09, "d_band_centres_from_the_fermi_level_eV": {"Ir79": -2.06}, "dipole_e_Å": -0.02}, {"state": "the arriving gas", "is": "a molecule of CH₃F", "lengths_Å": {"F113–C109": 1.39}, "stiff_vibrations_per_cm": [1481, 1491, 1491, 3025, 3110, 3112], "bonded_neighbours_Å": {"C109": "H111 1.09, H112 1.09, H110 1.09, F113 1.39", "F113": "C109 1.39"}, "bader_charges_e": {"C109": 0.62, "F113": -0.67}, "homo_lumo_gap_eV": {"r²SCAN+rVV10": 8.36}}, {"state": "the path's start", "is": "a minimum", "energy_eV": -1.13, "lengths_Å": {"F113–C109": 1.44, "Ir79–F113": 2.15, "O107–C109": 3.26}, "stiff_vibrations_per_cm": [1444, 1470, 1478, 3055, 3165, 3194], "bonded_neighbours_Å": {"Ir79": "O67 1.92, O93 1.99, O100 2.00, O91 2.00, O101 2.00, F113 2.15", "O107": "Ir89 1.97, Ir88 1.97", "C109": "H111 1.09, H110 1.09, H112 1.09, F113 1.44", "F113": "C109 1.44, Ir79 2.15"}, "bader_charges_e": {"Ir79": 1.76, "O107": -0.84, "C109": 0.47, "F113": -0.63, "sum over the atoms from the gas": 0.08}, "work_function_eV": 5.38, "dipole_e_Å": 0.45}, {"state": "the saddle", "is": "a saddle", "energy_eV": 0.34, "lengths_Å": {"F113–C109": 2.15, "Ir79–F113": 1.97, "O107–C109": 2.34}, "imaginary_wavenumber_per_cm": 432, "stiff_vibrations_per_cm": [1406, 1433, 3116, 3306, 3313], "bonded_neighbours_Å": {"Ir79": "O67 1.95, O100 1.99, O101 1.99, O91 2.00, O93 2.00, F113 1.97", "O107": "Ir89 1.98, Ir88 1.98", "C109": "H111 1.08, H110 1.08, H112 1.08", "F113": "Ir79 1.97"}, "bader_charges_e": {"Ir79": 1.87, "O107": -0.84, "C109": 0.13, "F113": -0.6, "sum over the atoms from the gas": -0.09}, "moments_muB": {"cell": 0.08, "Ir79": -0.02, "O107": -0.05, "C109": 0.17, "F113": 0.0}, "work_function_eV": 5.38, "dipole_e_Å": 0.45}, {"state": "the path's end", "is": "a minimum", "energy_eV": -2.49, "lengths_Å": {"F113–C109": 3.06, "Ir79–F113": 1.92, "O107–C109": 1.43}, "stiff_vibrations_per_cm": [1455, 1462, 1497, 3016, 3107, 3111], "bonded_neighbours_Å": {"Ir79": "F113 1.92, O67 1.96, O91 1.98, O93 1.98, O101 2.00, O100 2.00", "O107": "C109 1.43, Ir89 2.03, Ir88 2.03", "C109": "H112 1.09, H110 1.09, H111 1.09, O107 1.43", "F113": "Ir79 1.92"}, "bader_charges_e": {"Ir79": 1.92, "O107": -1.04, "C109": 0.49, "F113": -0.61, "sum over the atoms from the gas": 0.03}, "work_function_eV": 5.84, "dipole_e_Å": 0.14}]}, "structures": {"about": "Positions in Å of the reacting groups and the atoms that hold them, with the vacuum along +z. The minima and saddles are r²SCAN+rVV10's. The slab is periodic in its plane, so two bonded atoms may be printed a cell apart.", "the path's start": "O67 7.89 6.13 11.57; Ir79 7.79 5.99 13.48; Ir88 4.72 4.23 13.55; Ir89 7.35 2.47 13.54; O91 9.78 6.11 13.59; O93 7.14 7.87 13.58; O100 5.79 5.86 13.48; O101 8.44 4.09 13.49; O107 6.05 3.38 14.72; C109 8.30 4.98 16.44; H110 7.86 4.02 16.18; H111 8.09 5.28 17.46; H112 9.37 5.04 16.21; F113 7.65 5.98 15.62", "the saddle": "O67 7.88 6.12 11.56; Ir79 7.78 5.96 13.50; Ir88 4.71 4.24 13.54; Ir89 7.36 2.47 13.54; O91 9.77 6.10 13.58; O93 7.14 7.85 13.58; O100 5.79 5.86 13.47; O101 8.44 4.09 13.47; O107 6.07 3.40 14.72; C109 6.80 4.29 16.76; H110 5.72 4.31 16.73; H111 7.32 5.08 17.28; H112 7.29 3.34 16.62; F113 7.65 5.78 15.46", "the path's end": "O67 7.86 6.09 11.57; Ir79 7.80 6.00 13.52; Ir88 4.69 4.27 13.54; Ir89 7.40 2.46 13.54; O91 9.78 6.13 13.56; O93 7.17 7.88 13.56; O100 5.81 5.87 13.51; O101 8.45 4.11 13.51; O107 6.01 3.32 14.76; C109 6.12 3.48 16.18; H110 5.11 3.56 16.58; H111 6.69 4.39 16.39; H112 6.63 2.61 16.58; F113 7.77 5.95 15.44"}, "notes_on_the_results": {"doubts": ["This thin slab shears by about 0.2 Å across its rows, which a thick one may not.", "Another proposed path, which might be lower, came to nothing in DFT. It reacted in another way first.", "The single point of the saddle has a force of 0.19 eV/Å, where the run that made its structure had 0.02. That run had no spin, and the single point has moments."]}, "run_times": ["search for the step's paths with the learned potential PET-MAD and D3(BJ) (113 atoms): 2,633 s on 16 vCPUs (Intel Xeon).", "starts for a second search with the learned potential PET-MAD and D3(BJ) (113 atoms): 260 s on 8 vCPUs (AMD EPYC).", "searches for saddles and their ends with a learned potential, and not DFT (113 atoms): 20 s on one shared H100.", "r²SCAN+rVV10 relaxation, with the learned potential PET-MAD choosing the steps, 7 runs (108 to 113 atoms): 142 to 489 s each on 16 vCPUs (AMD EPYC, AMD EPYC 9755, Intel Xeon).", "r²SCAN+rVV10 single point, with a search for lower electronic states, 10 runs (108 to 113 atoms): 1,048 to 8,372 s each on 16 vCPUs (AMD EPYC, AMD EPYC 9755, Intel Xeon, Intel Xeon Platinum 8488C).", "r²SCAN+rVV10 relaxation of a molecule in the DFT code, with the learned potential PET-MAD choosing the steps (5 atoms): 12 s on 8 vCPUs (AMD EPYC).", "r²SCAN+rVV10 single point of a molecule in the DFT code, with a search for lower electronic states (5 atoms): 22 s on 8 vCPUs (AMD EPYC).", "r²SCAN+rVV10 search for saddles and their ends in the DFT code, with the learned potential PET-MAD choosing the steps (113 atoms): 4,150 s on 16 vCPUs (AMD EPYC).", "rev-vdW-DF2 single point of a molecule in the DFT code, with a search for lower electronic states (5 atoms): 15 s on 8 vCPUs (AMD EPYC).", "RPBE single point of a molecule in the DFT code, with a search for lower electronic states (5 atoms): 9 s on 8 vCPUs (AMD EPYC).", "rev-vdW-DF2 single point, with a search for lower electronic states (108 atoms): 383 s on 16 vCPUs (AMD EPYC).", "RPBE single point, with a search for lower electronic states (108 atoms): 1,458 s on 16 vCPUs (Intel Xeon).", "rev-vdW-DF2 single points on 3 structures in the DFT code, with a search for lower electronic states (113 atoms): 1,232 s on 32 vCPUs (AMD EPYC 9755).", "RPBE single points on 3 structures in the DFT code, with a search for lower electronic states (113 atoms): 2,441 s on 32 vCPUs (Intel Xeon).", "r²SCAN+rVV10 force constants by finite differences in the DFT code, 4 runs (108 to 113 atoms): 6,195 to 8,566 s each on 16 vCPUs (AMD EPYC, Intel Xeon).", "r²SCAN+rVV10 force constants by finite differences in the DFT code (5 atoms): 70 s on 8 vCPUs (AMD EPYC)."]}